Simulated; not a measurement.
{"formula": "La2AgSn3", "space_group": "Fmmm", "property": "Mössbauer parameters", "of": {"nucleus": "119Sn"}, "method": {"name": "r²SCAN", "program": "dft", "known_error": "In our tests its isomer shifts missed 27 measured ones by 0.12 mm/s on average, and its splittings were typically a quarter off, and too large for tin(II)."}, "notes": ["The parameters are for atoms at rest. Velocities are for the γ ray of 23.87 keV. The splitting has the sign of eQVzz, for the excited level's tabulated quadrupole moment Q of −132 mb (Stone, IAEA, INDC(NDS)-0833, 2021). A site's number counts its element's sites in the structure's order.", "The isomer shift is against CaSnO₃ or SnO₂, from the density at the nucleus by a straight line that is fitted to the measured shifts of 27 sites. How well it ranks similar crystals hasn't been tested.", "Spin–orbit coupling is left out, which can move the gradients at and beside Sn. In our tests it moved some heavy elements' by next to nothing, and Bi's in Bi₂Se₃ by over half.", "Where the asymmetry is near 1, the signs and Vzz's axis say little."], "values": {"sites": {"Sn1": {"isomer_shift_mm_per_s": 1.81, "quadrupole_splitting_mm_per_s": -1.44, "Vzz_1e21_V_per_m2": 15.1, "asymmetry": 0.97, "Vzz_axis": "along a"}, "Sn2": {"isomer_shift_mm_per_s": 1.81, "quadrupole_splitting_mm_per_s": 1.16, "Vzz_1e21_V_per_m2": 12.1, "asymmetry": 0.99}}, "mean_isomer_shift_mm_per_s": 1.81}, "structure": {"cell": {"a": 9.489, "b": 8.828, "c": 16.34}, "sites": [["La", "8f", 0.25, 0.25, 0.25], ["La", "8h", 0, 0.2421, 0], ["Ag", "8i", 0, 0, 0.3326], ["Sn", "8i", 0, 0, 0.1698], ["Sn", "16n", 0.2604, 0, 0.0855]], "relaxed_in": "r²SCAN", "starting_structure": "a guess, made by putting other elements into a known structure and scaling its cell"}, "ground_state": {"method": "r²SCAN", "program": "dft", "energy_above_hull_meV_per_atom": 57, "magnetic_order": "none"}, "notes_on_the_results": {"notes": ["At Sn2 the asymmetry is so near 1 that the quadrupole splitting and Vzz have no sign.", "By Löwdin's projections, Sn1's valence shell holds 1.35 s and 3.03 p electrons, of which the p orbital along the axis of Vzz holds 0.82 electrons, and the two across it 1.10 each on average; Sn2's valence shell holds 1.34 s and 2.99 p electrons, of which the p orbital along the axis of Vzz holds 0.84 electrons, and the two across it 1.08 each on average. These counts move charge from anions to cations, so they compare only between sites with like neighbours, and to about 0.03 electron. In our tests such counts followed large changes of a gradient, but not always those of about 10%. In a few test crystals an s electron was worth about +3.6 mm/s of shift, and a p electron −0.4."]}, "run_times": {"this_property": ["r²SCAN single point with electric field gradients, 2 runs (12 atoms): 13 s (256 k-points) and 21 s (576 k-points) on 16 vCPUs (AMD EPYC).", "r²SCAN single point (12 atoms, 256 k-points): 20 s on 16 vCPUs (AMD EPYC).", "Together these used 14 vCPU-minutes."]}}